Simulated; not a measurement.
{"formula": "Na3Tl3CaBr8", "space_group": "R-3m", "property": "electric field gradients and quadrupole couplings", "method": {"name": "r²SCAN+rVV10", "program": "dft", "known_error": "In our tests on 74 crystals, 83 quadrupole couplings of various elements lay typically 10% from the measured ones, and within 25% four times in five, though small ones can be far off."}, "notes": ["The gradients are for atoms at rest. Vzz is the tensor's principal value of largest size. A coupling is the size of eQVzz/h, for the isotope's tabulated quadrupole moment Q (Stone, IAEA, INDC(NDS)-0833, 2021). A site's number counts its element's sites in the structure's order.", "Spin–orbit coupling is left out, which can move the gradients at and beside Tl. In our tests it moved some heavy elements' by next to nothing, and Bi's in Bi₂Se₃ by over half.", "We haven't compared a gradient at Tl with measurement, so the known error doesn't cover it.", "The remaining notes are on the crystal's structure and ground state.", "Without spin–orbit coupling, the gap in r²SCAN+rVV10 of a halide of Tl or Pb is typically about 10% too narrow.", "With spin–orbit coupling a gap in r²SCAN+rVV10 is usually too narrow, so it needn't be nearer the real one than the gap without."], "structure": {"cell": {"a": 8.522, "c": 23.006}, "sites": [["Na", "9d", 0.5, 0, 0.5], ["Tl", "9e", 0.5, 0, 0], ["Ca", "3b", 0, 0, 0.5], ["Br", "6c", 0, 0, 0.2379], ["Br", "18h", 0.1631, 0.8369, 0.5703]], "relaxed_in": "r²SCAN+rVV10", "starting_structure": "a calculated one from the Alexandria database"}, "values": {"sites": {"Na": {"Vzz_1e21_V_per_m2": 0.113, "asymmetry": 0.18, "isotope": "23Na", "quadrupole_coupling_size_MHz": 0.283, "highest_NQR_line_MHz": 0.142}, "Tl": {"Vzz_1e21_V_per_m2": -6.41, "asymmetry": 0.15}, "Ca": {"Vzz_1e21_V_per_m2": 0.33, "asymmetry": 0.0, "isotope": "43Ca", "quadrupole_coupling_size_MHz": 0.33, "highest_NQR_line_MHz": 0.071}, "Br1": {"Vzz_1e21_V_per_m2": 2.99, "asymmetry": 0.0, "Vzz_axis": "along c", "isotope": "79Br", "quadrupole_coupling_size_MHz": 22.3, "highest_NQR_line_MHz": 11.1}, "Br2": {"Vzz_1e21_V_per_m2": 2.15, "asymmetry": 0.08, "Vzz_axis": "at 83° to its shortest bond (to Ca)", "isotope": "79Br", "quadrupole_coupling_size_MHz": 16.0, "highest_NQR_line_MHz": 8.03}}}, "ground_state": {"method": "r²SCAN+rVV10", "program": "dft", "energy_above_hull_meV_per_atom": 31, "magnetic_order": "none"}, "notes_on_the_results": {"notes": ["By Löwdin's projections, Br1's p orbital along the axis of Vzz holds 1.83 electrons, and the two across it 1.86 each on average; Br2's p orbital along the axis of Vzz holds 1.82 electrons, and the two across it 1.86 each on average. These counts move charge from anions to cations, so they compare only between sites with like neighbours, and to about 0.03 electron. In our tests an imbalance of under 0.2 electron followed the gradient poorly."]}, "run_times": {"this_property": ["r²SCAN+rVV10 single point with electric field gradients (15 atoms, 108 k-points): 54 s on 4 vCPUs (Intel Xeon).", "r²SCAN+rVV10 single point (15 atoms, 108 k-points): 58 s on 4 vCPUs (Intel Xeon).", "Together these used 7.5 vCPU-minutes."]}}